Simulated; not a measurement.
{"formula": "SrHgF6", "space_group": "R-3m", "property": "magnetic ground state among collinear orders", "method": {"name": "r²SCAN", "program": "dft", "known_error": "On insulators without a U in our tests, it told rightly whether a magnet has a net moment or is an antiferromagnet in 124 of 135, missed measured ordered moments by 0.4 μB on average, and gave an order to 9 of 22 that really have none. Its competing phases and elements may have used any of our builds. Put on one zero, their energies agreed within 0.13 meV per atom in nine of ten, but about one magnetic run in fifty ended in another state."}, "notes": ["The moments are spins alone, and a site's is that within a sphere whose radius is about 0.4 of its atom's shortest bond.", "The values with spin–orbit coupling rest on a further run, with no atom moved and the spins started along c. All the others leave it out."], "caution": "Some of these results are doubtful; see the notes after them.", "structure": {"cell": {"a": 7.335, "c": 7.259}, "sites": [["Sr", "3a", 0, 0, 0], ["Hg", "3b", 0, 0, 0.5], ["F", "18h", 0.1213, 0.8787, 0.6915]], "relaxed_in": "r²SCAN", "starting_structure": "a calculated one from the Alexandria database"}, "values": {"magnetic_order": "antiferromagnetic", "kind_of_order_is_decided_in_this_method": true, "net_moment_μB_per_formula_unit": 0.0, "site_moments_μB": {"Hg": [0.51, -0.51], "F": [0.2, -0.2]}, "with_spin_orbit": {"sizes_of_spin_moments_μB": {"Hg": 0.51, "F": 0.2}}, "without_it_on_the_same_k_points": {"sizes_of_spin_moments_μB": {"Hg": 0.51, "F": 0.2}}, "list_of_orders": [{"order": "the ground state's order (spins opposed in half of the Hg–Hg pairs at 4.89 Å)", "energy_meV_per_magnetic_atom": -82}, {"order": "spins opposed in 1/3 of the Hg–Hg pairs at 4.89 Å", "energy_meV_per_magnetic_atom": -55}, {"order": "spins opposed in 2/3 of the Hg–Hg pairs at 4.89 Å", "energy_meV_per_magnetic_atom": -54}, {"order": "parallel spins", "energy_meV_per_magnetic_atom": 0}, {"order": "spins opposed in all of the Hg–Hg pairs at 4.89 Å", "energy_meV_per_magnetic_atom": 1.9}]}, "ground_state": {"method": "r²SCAN", "program": "dft", "energy_above_hull_meV_per_atom": 55}, "notes_on_the_results": {"notes": ["By their coarse meshes of k-points, the list's energies can be several meV off.", "Spins are opposed in half of the Hg–Hg pairs at 4.88 Å and in all at 6.43 Å. The spins form (001) layers 2.4 Å apart, two up and two down.", "This is the lowest state found from six collinear starts. The list's distances and energies, per Hg, are from rougher runs with fewer k-points, on the structure relaxed from parallel spins. With the two compared states relaxed and with the full k-points, this state lies 91 meV per Hg below parallel spins. The list leaves out the state without moments, which lies at +192.", "At its size, the gap in r²SCAN is typically 20 to 40% too narrow, by our tests, and can be under half the real one."]}}